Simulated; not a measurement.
{"material": "amorphous Zr₆₅Si₁₉La₁₁Hf₅ oxide", "family": "amorphous high-κ oxides", "design": {"base": "Zr", "second": "La", "second_percent": 11, "third": "Hf", "third_percent": 5, "fourth": "Si", "fourth_percent": 19, "nitrogen": 0}, "nominal_atomic_percent": {"Hf": 1.7, "La": 3.74, "O": 66.04, "Si": 6.45, "Zr": 22.07}, "method": "One cell of this glass, which learned potentials quenched from the melt and DFT then relaxed. One cell's values scatter about the glass's. Springs kept the hot anions from pairing. So fast a quench leaves more disorder than a real glass has, and the composition may really crystallise or unmix. VASP then calculated the cells in r²SCAN+rVV10 at one k-point, without spin. A cell counts as relaxed if no force is over 0.15 eV/Å. A learned potential proposes how the ions follow a strain or a field, and directions in which it slides are pinned. That can leave one cell's modulus a fifth too high. The moduli are Voigt's averages, an upper bound. Neighbours are counted within 1.32 times the cation's usual distance to its three nearest anions, and their means are over the cations. The mean bond length averages each kind of bond's median. The formation energy is from the elements' crystals and molecules, whose runs had their own cutoff and k-meshes, with no correction. The electrons' responses are plain r²SCAN's. The spectrum is of independent electrons on a finer mesh, with the empty bands raised by HSE06's shift. Tauc's line is fitted where α is 30,000 to 200,000 per cm, and no gap is given where it ends well below the cells' lowest transitions. The index is at 633 nm, from ε∞ in a finite field, with that spectrum's dispersion.", "check_against_measurements": {"summary": "Against measurements on dense films and bulk glasses of oxides and oxynitrides, this method's mean error, and its root-mean-square error in a change, were: density 1% low and 5% (45 cases); Young's modulus 18% low and 21% (29 cases); index 1% high and 3% (34 cases); dielectric constant κ 3% low and 37% (76 cases); Tauc gap 13% low and 23% (31 cases, and 1 with no value). Over amorphous materials of all sorts, they were 1% high and 2% for 50 bond lengths, and 1% high and 13% for 53 coordination numbers. No formation energy or thermal conductivity was compared.", "properties": {"density": {"bar": "met", "least_change_taken_as_resolved": "12%"}, "Young's modulus": {"bar": "missed, with an error in a change of 21% (23% among films), against a bar of 11% and 64% for predicting no change", "least_change_taken_as_resolved": "26%"}, "refractive index": {"bar": "missed, with an error in a change of 4.1% among films, against a bar of 3.5% and 19% for predicting no change", "least_change_taken_as_resolved": "7%"}, "dielectric constant κ": {"bar": "missed, with an error in a change of 37% (45% among films), against a bar of 15% and 90% for predicting no change", "least_change_taken_as_resolved": "57%"}, "Tauc gap": {"bar": "missed, with an error in a change of 23%, against a bar of 9% and 39% for predicting no change", "least_change_taken_as_resolved": "26%"}, "mean bond length": {"bar": "missed, with an error in a change of 2.7% among films, against a bar of 2% and 22% for predicting no change", "least_change_taken_as_resolved": "4%"}, "mean coordination number": {"bar": "missed, with an error in a change of 13% (15% among films), against a bar of 10% and 69% for predicting no change", "least_change_taken_as_resolved": "17%"}}}, "known_limit": "In the comparison with measurements, five of nine films with much La or Zr had a calculated κ of 1.6 to 1.8 times the measured one, though two of LaLuO₃ had a third too little. So a rise in κ that comes from adding either may not be real.", "atoms_in_the_cell": {"Hf": 2, "La": 2, "O": 65, "Si": 7, "Zr": 22}, "density_g_per_cm3": 5.183, "youngs_modulus_gpa": 110.904, "mean_coordination": 5.939, "mean_bond_length_angstrom": 2.09, "formation_energy_ev_per_atom": -3.534, "bulk_modulus_gpa": 83.349, "shear_modulus_gpa": 43.382, "failures": [], "structure_from_the_learned_potential": {"cubic_cell_side_angstrom": 10.756, "positions_angstrom": {"Hf": [[9.429, 3.131, 3.689], [5.742, 9.041, 2.386]], "La": [[3.404, 10.755, 0.216], [8.898, 8.787, 7.694]], "O": [[5.036, 8.142, 6.041], [9.352, 10.107, 5.722], [3.415, 0.722, 5.474], [6.049, 7.157, 2.186], [4.315, 1.702, 1.918], [6.715, 7.249, 7.919], [3.875, 8.848, 1.631], [10.249, 9.879, 3.182], [1.008, 10.698, 6.108], [1.855, 3.424, 8.949], [7.749, 3.952, 9.116], [8.309, 1.186, 3.079], [1.205, 9.348, 0.821], [7.378, 3.424, 3.78], [6.976, 4.773, 6.922], [5.876, 5.349, 4.565], [10.451, 7.652, 9.212], [8.239, 9.215, 9.825], [10.076, 5.095, 7.74], [2.464, 1.229, 7.875], [1.037, 7.466, 6.644], [10.435, 1.681, 4.613], [1.485, 4.584, 6.341], [7.538, 2.114, 6.233], [9.292, 4.094, 5.58], [5.354, 2.107, 7.34], [10.084, 1.583, 7.182], [1.169, 1.292, 0.033], [8.825, 4.629, 2.126], [3.924, 5.452, 1.078], [5.381, 9.942, 4.113], [9.073, 7.031, 6.125], [6.143, 10.727, 1.355], [1.934, 6.449, 9.767], [4.06, 4.034, 6.351], [9.865, 7.637, 1.569], [7.861, 9.349, 2.858], [5.78, 3.78, 1.833], [2.704, 3.423, 4.221], [10.472, 5.031, 0.218], [0.364, 10.117, 8.925], [4.761, 4.402, 9.394], [10.028, 2.955, 9.371], [0.107, 4.706, 3.76], [7.323, 8.618, 5.424], [7.309, 5.405, 0.295], [7.6, 0.989, 8.525], [2.123, 3.333, 1.333], [8.062, 6.572, 3.91], [2.991, 5.993, 4.784], [5.126, 7.109, 9.988], [5.293, 2.054, 4.239], [3.402, 7.133, 7.707], [0.085, 7.302, 4.013], [5.505, 10.084, 9.526], [1.726, 6.87, 1.909], [3.0, 9.493, 7.212], [10.355, 2.58, 1.808], [1.769, 0.978, 2.509], [7.504, 2.101, 0.551], [9.12, 10.635, 0.882], [6.157, 10.455, 6.718], [2.513, 8.954, 4.217], [3.161, 8.785, 9.723], [4.086, 2.039, 10.019]], "Si": [[6.655, 1.167, 7.241], [5.918, 9.409, 5.507], [8.918, 10.574, 2.485], [2.508, 0.156, 6.632], [10.338, 0.648, 5.815], [1.098, 2.076, 1.473], [2.801, 4.517, 5.406]], "Zr": [[10.652, 5.675, 5.651], [1.613, 8.155, 8.513], [0.642, 4.975, 9.226], [0.622, 1.428, 8.878], [10.71, 5.856, 2.096], [2.908, 7.705, 5.739], [3.767, 3.01, 8.29], [6.402, 5.563, 9.261], [4.054, 3.535, 0.721], [9.079, 8.332, 4.25], [1.247, 8.702, 2.756], [8.695, 3.716, 0.18], [7.215, 0.122, 10.343], [4.865, 8.388, 8.452], [10.131, 8.926, 0.046], [3.328, 7.148, 0.463], [6.017, 3.483, 5.478], [8.868, 3.397, 7.499], [6.907, 5.414, 2.539], [6.985, 6.501, 5.816], [6.391, 1.95, 2.453], [3.285, 1.651, 3.737]]}}, "structure_relaxed_by_dft": {"cubic_cell_side_angstrom": 10.75, "positions_angstrom": {"Hf": [[9.409, 3.144, 3.694], [5.738, 9.044, 2.376]], "La": [[3.405, 0.009, 0.203], [8.913, 8.775, 7.68]], "O": [[5.023, 8.156, 6.025], [9.355, 10.11, 5.72], [3.464, 0.728, 5.522], [6.032, 7.158, 2.19], [4.309, 1.687, 1.919], [6.711, 7.242, 7.905], [3.851, 8.862, 1.654], [10.246, 9.883, 3.181], [1.025, 10.723, 6.091], [1.847, 3.427, 8.951], [7.738, 3.956, 9.12], [8.288, 1.184, 3.089], [1.205, 9.324, 0.798], [7.36, 3.434, 3.781], [6.995, 4.759, 6.901], [5.858, 5.359, 4.569], [10.444, 7.623, 9.218], [8.233, 9.21, 9.812], [10.068, 5.094, 7.73], [2.471, 1.209, 7.909], [1.037, 7.435, 6.657], [10.43, 1.685, 4.591], [1.474, 4.537, 6.324], [7.536, 2.11, 6.213], [9.286, 4.091, 5.573], [5.365, 2.118, 7.355], [10.08, 1.598, 7.168], [1.147, 1.272, 0.033], [8.822, 4.612, 2.132], [3.909, 5.449, 1.078], [5.381, 9.962, 4.095], [9.071, 7.034, 6.111], [6.128, 10.717, 1.333], [1.94, 6.45, 9.766], [4.053, 4.018, 6.331], [9.845, 7.654, 1.591], [7.851, 9.349, 2.849], [5.772, 3.774, 1.829], [2.694, 3.376, 4.205], [10.471, 5.037, 0.232], [0.343, 10.1, 8.904], [4.757, 4.411, 9.388], [10.021, 2.962, 9.37], [0.102, 4.717, 3.763], [7.315, 8.612, 5.395], [7.311, 5.408, 0.317], [7.619, 0.995, 8.511], [2.111, 3.304, 1.34], [8.067, 6.557, 3.897], [2.971, 5.972, 4.774], [5.132, 7.114, 9.993], [5.285, 2.052, 4.234], [3.408, 7.124, 7.701], [0.112, 7.321, 4.017], [5.512, 10.092, 9.493], [1.724, 6.886, 1.911], [2.976, 9.472, 7.213], [10.339, 2.555, 1.819], [1.771, 0.931, 2.502], [7.502, 2.099, 0.55], [9.115, 10.633, 0.882], [6.167, 10.454, 6.707], [2.532, 8.973, 4.238], [3.173, 8.78, 9.719], [4.089, 2.051, 10.016]], "Si": [[6.659, 1.172, 7.233], [5.916, 9.415, 5.492], [8.916, 10.576, 2.486], [2.517, 0.158, 6.648], [10.338, 0.663, 5.805], [1.087, 2.046, 1.482], [2.788, 4.485, 5.383]], "Zr": [[10.654, 5.675, 5.654], [1.614, 8.149, 8.512], [0.633, 4.985, 9.228], [0.613, 1.437, 8.877], [10.703, 5.871, 2.106], [2.916, 7.689, 5.737], [3.762, 3.025, 8.285], [6.4, 5.571, 9.275], [4.037, 3.535, 0.734], [9.078, 8.323, 4.229], [1.27, 8.73, 2.758], [8.696, 3.711, 0.189], [7.221, 0.133, 10.331], [4.875, 8.384, 8.447], [10.118, 8.918, 0.041], [3.319, 7.156, 0.474], [6.007, 3.485, 5.473], [8.852, 3.406, 7.493], [6.896, 5.412, 2.533], [6.989, 6.496, 5.807], [6.382, 1.945, 2.454], [3.292, 1.597, 3.749]]}}, "run_times": ["melt and quench on the learned potential PET-MAD-S 1.6 (with VASP's single points, to correct its pressure), 6 runs (98 to 100 atoms): 6,020 to 6,456 s each on 4 vCPUs (AMD EPYC).", "r²SCAN+rVV10 relaxation in VASP, 6 runs (98 to 100 atoms): 497 to 1,499 s each on 16 vCPUs (AMD EPYC, Intel Xeon).", "r²SCAN response to a field in VASP, 4 runs (100 atoms): 2,902 to 3,713 s each on 16 vCPUs (AMD EPYC).", "r²SCAN+rVV10 force constants in VASP, 4 runs (100 atoms): 697 to 1,262 s each on 16 vCPUs (AMD EPYC, Intel Xeon).", "r²SCAN+rVV10 elastic constants in VASP, 6 runs (98 to 100 atoms): 1,297 to 2,314 s each on 16 vCPUs (AMD EPYC).", "HSE06 levels in VASP, 4 runs (100 atoms): 251 to 377 s each on 16 vCPUs (AMD EPYC, Intel Xeon).", "r²SCAN optical spectrum in VASP, 4 runs (100 atoms): 913 to 1,316 s each on 16 vCPUs (AMD EPYC)."]}